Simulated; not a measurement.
{"formula": "CrCo2Ru", "space_group": "P4/mmm", "property": "relaxed structure and formation energy", "method": {"name": "r²SCAN", "program": "dft", "known_error": "On magnetic metals in our tests, it missed measured formation enthalpies by 0.08 eV per atom and volumes by 2% on average. Its competing phases and elements may have used any of our builds. Put on one zero, their energies agreed within 0.13 meV per atom in nine of ten, but about one magnetic run in fifty ended in another state."}, "notes": ["A learned potential took the relaxation's first steps, and DFT finished it. No distortion of lower symmetry was looked for, except any that an order of spins or orbitals brings, so the crystal may be unstable against one.", "The hull is built from a list of measured and predicted phases of these elements, in the same method. Most of those were relaxed by a learned potential and then loosely by DFT, which in a few left the potential's cell as it was.", "In our tests the cohesive energies of 22 transition metals missed by 0.4 eV per atom on average, and a compound carries its elements' errors in proportion.", "The states at the Fermi level are averaged over about 0.1 eV.", "Our list of phases has no other structure of this formula, so none was compared.", "r²SCAN puts the magnetic metals Cr, Fe and Co too low in energy beside many of their compounds, so one that has been made can seem unstable, most of all where that element is among its competing phases. In our tests, the formation energies of CoSb, Co₂P, Zr₂Co, HfCo₂, FeGe, FeSi and Cr₃Si lay about 0.1 to 0.2 eV per atom above measured ones, but those of Pt's alloys with Cr or Fe (CrPt₃, FePt, FePt₃ and Fe₃Pt) lay about as far below.", "The calculation leaves out spin–orbit coupling, which is strong on Ru, and can change or remove the moments, and with them the order and any gap.", "r²SCAN can give a metal moments that are too large, or that the real one lacks, and can choose the wrong order."], "structure": {"cell": {"a": 3.603, "c": 3.763}, "sites": [["Cr", "1a", 0, 0, 0], ["Co", "2e", 0, 0.5, 0.5], ["Ru", "1c", 0.5, 0.5, 0]], "relaxed_in": "r²SCAN", "before_relaxation": {"source": "a calculated one from the Alexandria database", "space_group": "P4/mmm", "cell": {"a": 3.571, "c": 3.66}, "sites": [["Cr", "1a", 0, 0, 0], ["Co", "2e", 0, 0.5, 0.5], ["Ru", "1c", 0.5, 0.5, 0]]}}, "values": {"formation_energy_eV_per_atom": 0.097, "energy_above_hull_meV_per_atom": 97, "cohesive_energy_eV_per_atom": 4.71, "band_gap_eV": 0.0, "states_at_fermi_level_per_eV_per_atom": 0.7, "unenhanced_sommerfeld_coefficient_mJ_per_K2_per_mol_of_atoms": 1.66, "density_g_per_cm3": 9.21, "volume_Å3_per_atom": 12.21, "magnetic_order": "ferrimagnetic", "kind_of_order_is_decided_in_this_method": true, "net_moment_μB_per_formula_unit": 1.58, "dimensions_of_bonding": 3, "is_polar": false, "nearest_neighbours_Å": {"Co–Co": 2.55, "Cr–Ru": 2.55}, "neighbours": {"Cr": "4 Ru at 2.55 Å and 8 Co at 2.60 Å [cuboctahedron]", "Co": "4 Co at 2.55 Å, 4 Cr at 2.60 Å and 4 Ru at 2.60 Å [cuboctahedron]", "Ru": "4 Cr at 2.55 Å and 8 Co at 2.60 Å [cuboctahedron]"}, "shortest_distances_of_other_pairs_Å": {"Cr–Cr": 3.6, "Ru–Ru": 3.6}, "lowest_mixture_of_other_formulas": [{"formula": "Co", "share_of_atoms": 0.5}, {"formula": "Cr", "share_of_atoms": 0.25}, {"formula": "Ru", "share_of_atoms": 0.25}], "energy_above_that_mixture_meV_per_atom": 97}, "notes_on_the_results": {"notes": ["The formation energy is relative to antiferromagnetic bcc Cr, ferromagnetic fcc Co (lower in r²SCAN than its usual form) and hcp Ru."]}, "run_times": {"relaxation_and_ground_state": ["The learned potential PET-OMat, first guess at the structure, which DFT may not use (4 atoms): 7 s on 4 vCPUs (Intel Xeon).", "r²SCAN single point, 14 runs: from 6 s (4 atoms, 200 k-points, spin-polarised) to 20 s (4 atoms, 600 k-points, spin-polarised, light settings) on 4 vCPUs (AMD EPYC), summing to 3.0 min.", "r²SCAN single point (8 atoms, 945 k-points, spin-polarised): 15 s on 16 vCPUs (AMD EPYC).", "r²SCAN relaxation (4 atoms, 810 k-points, spin-polarised, 6 steps): 20 s on 4 vCPUs (AMD EPYC).", "r²SCAN relaxation, 3 runs (spin-polarised): from 16 s (8 atoms, 400 k-points, 8 steps) to 22 s (4 atoms, 4,056 k-points, 7 steps) on 16 vCPUs (AMD EPYC), summing to 55 s.", "r²SCAN single point with band energies (4 atoms, 4,056 k-points, bands at 370 k-points, spin-polarised): 13 s on 16 vCPUs (AMD EPYC).", "Together these used 36 vCPU-minutes."]}}